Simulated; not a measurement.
{"formula": "BaHgPdF6", "space_group": "C2", "property": "electric field gradients and quadrupole couplings", "method": {"name": "r²SCAN", "program": "dft", "known_error": "These runs use's own PAW data, which differ from the ground state's."}, "notes": ["The gradients are for atoms at rest. Vzz is the tensor's principal value of largest size. A coupling is the size of eQVzz/h, for the isotope's tabulated quadrupole moment Q (Stone, IAEA, INDC(NDS)-0833, 2021). A site's number counts its element's sites in the structure's order.", "Spin–orbit coupling is left out, which can move the gradients at and beside Hg. In our tests it moved some heavy elements' by next to nothing, and Bi's in Bi₂Se₃ by over half.", "We haven't compared a gradient at Hg with measurement, so the known error doesn't cover it.", "The remaining notes are on the crystal's structure and ground state.", "In our tests on compounds of Rh, Ir, Pd, Pt or Au with oxygen or a halogen, the gap in r²SCAN was typically 30 to 50% narrower than HSE06's, which may itself be too wide."], "values": {"sites": {"Ba": {"Vzz_1e21_V_per_m2": -8.6, "asymmetry": 0.23, "isotope": "137Ba", "quadrupole_coupling_size_MHz": 49.1, "highest_NQR_line_MHz": 24.8}, "Hg": {"Vzz_1e21_V_per_m2": -34.3, "asymmetry": 0.22, "Vzz_axis": "towards a neighbouring F", "isotope": "201Hg", "quadrupole_coupling_size_MHz": 321, "highest_NQR_line_MHz": 162}, "Pd": {"Vzz_1e21_V_per_m2": null}, "F1": {"Vzz_1e21_V_per_m2": 14.6, "asymmetry": 0.21}, "F2": {"Vzz_1e21_V_per_m2": 14.6, "asymmetry": 0.19}, "F3": {"Vzz_1e21_V_per_m2": 16.4, "asymmetry": 0.1}}}, "structure": {"cell": {"a": 8.087, "b": 5.692, "c": 7.687, "beta": 120.31}, "sites": [["Ba", "2a", 0, 0, 0], ["Hg", "2b", 0, 0.2996, 0.5], ["Pd", "2b", 0, 0.8005, 0.5], ["F", "4c", 0.126, 0.2969, 0.8115], ["F", "4c", 0.1521, 0.8063, 0.368], ["F", "4c", 0.2263, 0.8004, 0.7675]], "relaxed_in": "r²SCAN", "starting_structure": "a calculated one from the Alexandria database"}, "ground_state": {"method": "r²SCAN", "program": "dft", "energy_above_hull_meV_per_atom": 29, "magnetic_order": "none"}, "notes_on_the_results": {"notes": ["In 10²¹ V/m², Vzz comes out as −13.5 (asymmetry 0.14) at Pd. That isn't given as a value, since it's what is left of large parts that cancel, on which our codes have disagreed.", "The remaining notes are on the crystal's structure and ground state.", "The crystal's relaxation began in space group P1 with 9 atoms in the primitive cell, and ended within 0.03 Å of the higher symmetry of space group C2."]}, "run_times": {"this_property": ["r²SCAN single point with electric field gradients (9 atoms, 280 k-points): 32 s on 4 vCPUs (Intel Xeon)."]}}